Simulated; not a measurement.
{"material": "amorphous La₀.₇Ga₀.₃O₁.₅ on 4H-SiC", "family": "amorphous insulators on GaN and silicon carbide", "design": {"channel": "4H-SiC", "host": "La", "guest": "Ga", "share": 0.3, "nitrogen": 0}, "what": "one cell of amorphous La₀.₇Ga₀.₃O₁.₅", "formula": "Ga12La28O60", "method": "Quenched from the melt with the learned potential PET-MAD, which also gave the vibrations, and relaxed with its cell in r²SCAN (our DFT code). The gap with vibrations is from one snapshot, so its difference from the gap at rest is noisy. A gap is at Γ. It passes over one filled level for every 20 anions, and up to as many empty ones that are spread over fewer than ten atoms. The optical permittivity is from r²SCAN in VASP.", "check_against_measurements": {"summary": "Barriers for holes were compared with 18 photoemission values from three groups, mostly of simple oxides on GaN. A change of insulator within one group's values was 0.63 eV off, against 1.03 eV for predicting no change, but among the metal oxides alone it was hardly better than predicting no change. Barriers for electrons failed the same check (1.6 eV off, no better than no change), and oxynitrides, the interface's own dipole and the other properties are unchecked.", "properties": {"barrier for holes": {"bar": "missed, with an error in a change of 0.63 eV, where 0.5 was allowed and predicting no change gives 1.03", "least_change_taken_as_resolved": "0.65 eV"}}, "failed": {"barrier for electrons": "an error in a change of 1.63 eV, against a bar of 0.50 and 1.60 for predicting no change"}}, "known_limit": "Against 12 measured cases on GaN and SiC, ten of this method's conduction edges were within about 0.8 eV, as often high as low. MgO's was about 3 eV too low, and that of an oxide of Al and Ti 1.5 eV too high. So a change in the barrier for electrons between insulators was no better than predicting none.", "caveats": ["By our own rule, a cell is partly crystallised if its cations' strongest Bragg peak is over half a perfect crystal's. Glassy ones have 0.15 to 0.4 of it, and some lie between.", "The hybrid's gaps of these glasses can miss those of real films by about 2 eV either way. Silica's is 9.9 eV against a measured 8.9 (Afanas'ev and Stesmans, 2000), and MgO's barriers on GaN are 2.3 eV for holes and 0.1 for electrons, against a measured 1.2 and 2.8 (Supardan and colleagues, 2019)."], "quench_ps": 13.8, "partly_crystallised": false, "density_g_cm3": 5.747, "optical_permittivity_zz": 3.929, "gap_ev": {"r2scan": 3.633, "hse06": 4.632, "dielectric_dependent_pbe0": 5.406, "dielectric_dependent_pbe0_with_vibrations": 5.266}, "cations": {"Ga": {"anions_around": 4.0, "median_bond_angstrom": 1.847}, "La": {"anions_around": 6.607, "median_bond_angstrom": 2.481}}, "largest_force_left_ev_angstrom": 0.034, "structure_from_learned_potential": {"lattice_angstrom": [[11.783, 0.0, 0.0], [0.0, 11.783, 0.0], [0.0, 0.0, 11.783]], "sites_fractional": [["O", 0.915, 0.1078, 0.0077], ["La", 0.4301, 0.7613, 0.0806], ["O", 0.1783, 0.4542, 0.216], ["O", 0.15, 0.8975, 0.4496], ["La", 0.1939, 0.2835, 0.5748], ["La", 0.734, 0.2798, 0.9685], ["O", 0.5617, 0.8719, 0.1827], ["La", 0.6474, 0.6032, 0.2297], ["O", 0.8248, 0.519, 0.3622], ["O", 0.1258, 0.4831, 0.6409], ["Ga", 0.8764, 0.5653, 0.0438], ["O", 0.7843, 0.8536, 0.564], ["La", 0.2737, 0.5846, 0.3464], ["O", 0.4226, 0.5755, 0.1798], ["O", 0.3622, 0.0931, 0.9117], ["Ga", 0.4407, 0.4737, 0.0574], ["Ga", 0.7038, 0.4965, 0.6701], ["La", 0.2845, 0.5646, 0.7557], ["O", 0.6967, 0.2084, 0.1673], ["La", 0.4485, 0.0489, 0.523], ["O", 0.3191, 0.0891, 0.1753], ["O", 0.276, 0.8884, 0.0502], ["La", 0.9883, 0.4523, 0.2666], ["Ga", 0.7508, 0.4019, 0.4281], ["O", 0.1563, 0.4553, 0.8983], ["O", 0.2772, 0.3936, 0.4221], ["O", 0.1415, 0.0633, 0.9552], ["O", 0.4535, 0.5566, 0.4346], ["O", 0.847, 0.2701, 0.8018], ["La", 0.255, 0.8863, 0.8304], ["La", 0.9818, 0.4293, 0.7829], ["O", 0.6085, 0.0147, 0.6569], ["Ga", 0.7344, 0.924, 0.6905], ["O", 0.8192, 0.2709, 0.4707], ["O", 0.3259, 0.9246, 0.6499], ["O", 0.5835, 0.4084, 0.0709], ["O", 0.5964, 0.2176, 0.8303], ["O", 0.4536, 0.8349, 0.892], ["O", 0.885, 0.0529, 0.401], ["La", 0.1963, 0.5656, 0.0504], ["La", 0.5757, 0.6692, 0.8365], ["Ga", 0.9507, 0.1898, 0.4441], ["Ga", 0.511, 0.3223, 0.7479], ["O", 0.2444, 0.6816, 0.5533], ["O", 0.9101, 0.802, 0.3853], ["O", 0.6528, 0.4108, 0.5491], ["La", 0.8363, 0.6604, 0.5081], ["O", 0.6344, 0.4111, 0.3201], ["La", 0.9882, 0.1124, 0.8], ["La", 0.9821, 0.9317, 0.5427], ["O", 0.6716, 0.6475, 0.6462], ["O", 0.0619, 0.9281, 0.7494], ["O", 0.3583, 0.359, 0.7476], ["O", 0.8562, 0.4899, 0.6441], ["O", 0.113, 0.2598, 0.7663], ["O", 0.6628, 0.7138, 0.3879], ["O", 0.0593, 0.9811, 0.1867], ["La", 0.9801, 0.7792, 0.2115], ["Ga", 0.0226, 0.9913, 0.034], ["O", 0.581, 0.0477, 0.3777], ["O", 0.0214, 0.2523, 0.3166], ["O", 0.8483, 0.4152, 0.0796], ["Ga", 0.2666, 0.8377, 0.5338], ["O", 0.8397, 0.0438, 0.6888], ["O", 0.016, 0.5927, 0.117], ["La", 0.7219, 0.2008, 0.6471], ["O", 0.0655, 0.5771, 0.4065], ["Ga", 0.2795, 0.0412, 0.0335], ["La", 0.2378, 0.9176, 0.2735], ["O", 0.3852, 0.855, 0.4278], ["La", 0.7235, 0.9055, 0.37], ["O", 0.3125, 0.1714, 0.4579], ["O", 0.4639, 0.267, 0.2634], ["O", 0.3965, 0.573, 0.9414], ["La", 0.9783, 0.7571, 0.8202], ["O", 0.7126, 0.8513, 0.8266], ["O", 0.6088, 0.4455, 0.7835], ["La", 0.5111, 0.7057, 0.5274], ["O", 0.328, 0.3633, 0.0626], ["La", 0.4743, 0.362, 0.4528], ["O", 0.8108, 0.678, 0.1385], ["O", 0.6081, 0.6898, 0.0323], ["O", 0.9573, 0.8543, 0.9979], ["O", 0.6345, 0.0359, 0.0114], ["O", 0.1704, 0.7089, 0.8531], ["La", 0.5367, 0.0153, 0.8514], ["La", 0.5362, 0.067, 0.1876], ["La", 0.7298, 0.857, 0.0379], ["Ga", 0.5958, 0.3219, 0.2012], ["O", 0.0002, 0.716, 0.6198], ["Ga", 0.099, 0.6131, 0.5538], ["O", 0.4374, 0.6628, 0.7034], ["O", 0.8133, 0.9363, 0.1974], ["O", 0.0383, 0.1582, 0.5662], ["O", 0.5169, 0.2376, 0.6112], ["La", 0.2555, 0.2782, 0.8997], ["La", 0.883, 0.1181, 0.2071], ["O", 0.2049, 0.7346, 0.2217], ["La", 0.2643, 0.276, 0.256], ["O", 0.8924, 0.5873, 0.8911]]}, "structure_after_r2scan": {"lattice_angstrom": [[11.892, 0.134, -0.044], [0.134, 11.742, 0.1], [-0.044, 0.1, 11.768]], "sites_fractional": [["O", 0.9107, 0.1137, 0.0082], ["La", 0.4332, 0.7604, 0.0798], ["O", 0.1794, 0.4521, 0.2204], ["O", 0.147, 0.9015, 0.4485], ["La", 0.1941, 0.2835, 0.575], ["La", 0.7426, 0.2713, 0.9707], ["O", 0.563, 0.8712, 0.1789], ["La", 0.653, 0.6016, 0.2274], ["O", 0.8262, 0.5158, 0.3636], ["O", 0.1261, 0.4839, 0.6415], ["Ga", 0.8793, 0.5636, 0.0419], ["O", 0.7827, 0.8526, 0.5647], ["La", 0.271, 0.5852, 0.349], ["O", 0.4204, 0.575, 0.1792], ["O", 0.3584, 0.0907, 0.9087], ["Ga", 0.4434, 0.4739, 0.0577], ["Ga", 0.701, 0.4956, 0.67], ["La", 0.2866, 0.5649, 0.7553], ["O", 0.6986, 0.2039, 0.1714], ["La", 0.4468, 0.0496, 0.5208], ["O", 0.3156, 0.092, 0.1701], ["O", 0.2777, 0.8874, 0.0519], ["La", 0.9911, 0.4527, 0.2685], ["Ga", 0.7529, 0.3994, 0.4295], ["O", 0.1545, 0.4578, 0.8988], ["O", 0.2807, 0.3956, 0.4291], ["O", 0.1369, 0.0645, 0.9552], ["O", 0.4524, 0.559, 0.4376], ["O", 0.8499, 0.2702, 0.7993], ["La", 0.2605, 0.8838, 0.8262], ["La", 0.9824, 0.4311, 0.7819], ["O", 0.6073, 0.016, 0.654], ["Ga", 0.7329, 0.9235, 0.6902], ["O", 0.8192, 0.2657, 0.4736], ["O", 0.3254, 0.9277, 0.6443], ["O", 0.5848, 0.4061, 0.0713], ["O", 0.6028, 0.2194, 0.8292], ["O", 0.4544, 0.8388, 0.8921], ["O", 0.8879, 0.0511, 0.4043], ["La", 0.1985, 0.5646, 0.0509], ["La", 0.573, 0.6711, 0.8348], ["Ga", 0.9524, 0.1871, 0.4482], ["Ga", 0.5118, 0.3244, 0.7486], ["O", 0.2393, 0.6838, 0.5536], ["O", 0.9097, 0.7987, 0.3864], ["O", 0.655, 0.4075, 0.5501], ["La", 0.8338, 0.6584, 0.5102], ["O", 0.6379, 0.4099, 0.32], ["La", 0.9935, 0.1133, 0.7931], ["La", 0.981, 0.9251, 0.5441], ["O", 0.6684, 0.6479, 0.6447], ["O", 0.067, 0.9256, 0.7471], ["O", 0.3603, 0.3609, 0.7535], ["O", 0.8522, 0.4884, 0.6435], ["O", 0.1163, 0.2617, 0.7665], ["O", 0.6633, 0.7129, 0.3858], ["O", 0.0565, 0.9811, 0.185], ["La", 0.9805, 0.7777, 0.2125], ["Ga", 0.0183, 0.9948, 0.0324], ["O", 0.5739, 0.0402, 0.3756], ["O", 0.0217, 0.253, 0.3221], ["O", 0.8503, 0.4135, 0.077], ["Ga", 0.2648, 0.8395, 0.5318], ["O", 0.8385, 0.04, 0.6929], ["O", 0.0177, 0.5912, 0.1142], ["La", 0.7225, 0.2013, 0.6495], ["O", 0.0646, 0.5776, 0.407], ["Ga", 0.2756, 0.04, 0.0303], ["La", 0.2353, 0.9186, 0.2719], ["O", 0.38, 0.8522, 0.424], ["La", 0.7239, 0.9046, 0.3689], ["O", 0.3071, 0.1688, 0.452], ["O", 0.4674, 0.2667, 0.2651], ["O", 0.3988, 0.5758, 0.9405], ["La", 0.9855, 0.758, 0.8251], ["O", 0.7044, 0.853, 0.8268], ["O", 0.6033, 0.4494, 0.781], ["La", 0.5108, 0.7087, 0.5243], ["O", 0.3294, 0.3683, 0.062], ["La", 0.478, 0.365, 0.4519], ["O", 0.8135, 0.6751, 0.1383], ["O", 0.6106, 0.6871, 0.0313], ["O", 0.9546, 0.859, 0.996], ["O", 0.6318, 0.0383, 0.0093], ["O", 0.1753, 0.7089, 0.8558], ["La", 0.5358, 0.0195, 0.8483], ["La", 0.5343, 0.0665, 0.1838], ["La", 0.7282, 0.8574, 0.037], ["Ga", 0.5988, 0.3198, 0.203], ["O", 0.997, 0.7136, 0.6224], ["Ga", 0.0976, 0.615, 0.5536], ["O", 0.432, 0.6727, 0.7023], ["O", 0.8128, 0.937, 0.1973], ["O", 0.0386, 0.1573, 0.5728], ["O", 0.5117, 0.2397, 0.6124], ["La", 0.2567, 0.2813, 0.9022], ["La", 0.8856, 0.1166, 0.2114], ["O", 0.1984, 0.736, 0.2244], ["La", 0.2687, 0.2741, 0.2616], ["O", 0.8952, 0.5892, 0.8894]]}, "run_times": ["r²SCAN and HSE06 on the channel's crystal in our DFT code (8 atoms): 8 s on 16 vCPUs (Intel Xeon).", "melt, quench and vibrations of the glass with PET-MAD, 6 runs (100 atoms): 1,603 to 2,159 s each on 4 vCPUs (AMD EPYC).", "r²SCAN relaxation of the glass in our DFT code, 6 runs (100 atoms): 119 to 457 s each on 16 vCPUs (AMD EPYC, Intel Xeon).", "levels of the glass in our DFT code, once with HSE06 and twice with dielectric-dependent PBE0, 6 runs (100 atoms): 349 to 1,596 s each on 16 vCPUs (AMD EPYC, Intel Xeon).", "melt and quench of the insulator on the channel with PET-MAD, 10 runs (270 atoms): 560 to 1,068 s each on 16 vCPUs (AMD EPYC, Intel Xeon).", "r²SCAN relaxation of the stack in our DFT code, 10 runs (366 atoms): 232 to 871 s each on 16 vCPUs (Intel Xeon)."]}